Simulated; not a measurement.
{"formula": "Ag2HgGeTe3Se", "space_group": "Cm", "property": "surface energy and band edges", "of": {"face": "(1 1 -1)", "terminations": ["half a plane of Hg, with Se at 0.96 Å beneath it as cut", "half a plane of Hg, with Te at 0.52 Å beneath it as cut"]}, "method": {"name": "r²SCAN+rVV10 on a slab", "program": "dft"}, "notes": ["The cut leaves half of one plane on each side, and a face that ends in a whole plane can have very different values.", "The cut breaks 3.5 Hg–Te (2.81 to 2.82 Å), 2.3 Ag–Se (2.59 Å), 2.3 Ag–Te (2.81 Å) and 1.2 Hg–Se (2.97 Å) bonds per nm², for the two new faces together.", "The slab's two sides differ, so its energy and stress are their means, and any pair of numbers is in the order of the terminations.", "The slab is bare and stoichiometric. A learned potential (PET-OMat) chose its cut and starting positions, from which r²SCAN+rVV10 relaxed it, with its middle held.", "The values leave out spin–orbit coupling.", "The remaining notes are on the crystal's structure and ground state.", "The ground state's two gaps alone don't show whether spin–orbit coupling has inverted the bands.", "r²SCAN+rVV10 puts Cu's and Ag's filled d levels too high, so such a compound's gap is typically 0.6 to 1.1 eV too narrow, and can close.", "With spin–orbit coupling a gap in r²SCAN+rVV10 is usually too narrow, unless the bands are inverted, so it needn't be nearer the real one than the gap without."], "caution": "Some of these results are doubtful; see the notes after them.", "values": {"mean_surface_energy_J_per_m2": null, "ionisation_energy_eV": null, "electron_affinity_eV": null}, "structure": {"cell": {"a": 8.814, "b": 8.83, "c": 7.515, "beta": 125.11}, "sites": [["Ag", "4b", 0, 0.2282, 0], ["Hg", "2a", 0.5667, 0, 0.4969], ["Ge", "2a", 0.0344, 0, 0.4705], ["Te", "2a", 0.6693, 0, 0.2061], ["Te", "4b", 0.1261, 0.2315, 0.7309], ["Se", "2a", 0.1574, 0, 0.2616]], "relaxed_in": "r²SCAN+rVV10", "starting_structure": "a calculated one from the Open Quantum Materials Database", "slab": {"atoms": 64, "thickness_A": 22.2, "surface_cell": {"a": 7.57, "b": 11.68, "gamma": 102.4}}}, "ground_state": {"method": "r²SCAN+rVV10", "program": "dft", "energy_above_hull_meV_per_atom": 27, "magnetic_order": "none"}, "notes_on_the_results": {"notes": ["More than 3.5 Å below the face, neighbouring atoms move 0.6 Å against each other as the slab relaxes, so it may no longer be a piece of this crystal. So its figures are unreliable, and none is given as a value.", "The remaining notes are on the crystal's structure and ground state.", "The crystal's relaxation moved far from the starting structure."], "on_the_method": {"known_error": "None applies, since it gives no value."}}, "run_times": {"this_property": ["The learned potential PET-OMat, first guess at the structure, which DFT may not use (8 atoms): 6 s on 4 vCPUs (AMD EPYC).", "The learned potential PET-OMat, screening and relaxations of candidate slabs, 4 runs (at most 128 atoms): from 53 s (1 face) to 2.9 min (13 faces) on 16 vCPUs, summing to 5.6 min.", "r²SCAN+rVV10 single point, 27 runs: from 34 s (16 atoms, 84 k-points) to 6.4 min (64 atoms, 40 k-points, cell with vacuum) on 16 vCPUs (AMD EPYC), summing to 55 min.", "r²SCAN+rVV10 single point, 2 runs (8 atoms): 26 s (128 k-points) and 33 s (150 k-points) on 4 vCPUs (AMD EPYC).", "r²SCAN+rVV10 relaxation in a fixed cell, 8 runs (cell with vacuum): from 63 s (24 atoms, 9 k-points, 8 steps) to 4.3 min (64 atoms, 8 k-points, 10 steps) on 16 vCPUs (AMD EPYC), summing to 19 min.", "r²SCAN+rVV10 single point with band energies, 4 runs (cell with vacuum): from 1.9 min (40 atoms, 16 k-points, bands at 20 k-points) to 4.5 min (64 atoms, 15 k-points, bands at 17 k-points) on 16 vCPUs (AMD EPYC), summing to 15 min.", "r²SCAN+rVV10 single point with band energies (8 atoms, 75 k-points, bands at 1 k-point): 15 s on 4 vCPUs (AMD EPYC).", "HSE06 single point with band energies, 2 runs (8 atoms, 75 k-points): 52 s (bands at 2 k-points) and 63 s (bands at 5 k-points) on 16 vCPUs (AMD EPYC).", "HSE06 single point (8 atoms, 75 k-points): 1.9 min on 16 vCPUs (AMD EPYC).", "HSE06 single point (48 atoms, 6 k-points, cell with vacuum): 48 min on 32 vCPUs (AMD EPYC).", "Together these used 52 vCPU-hours.", "These runs were for 6 cuts of its faces together."]}}